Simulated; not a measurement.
{"formula": "BiVO4", "space_group": "I4_1/a", "property": "barrier to an ion's migration", "of": {"ion": "Bi", "charge": 3, "mechanism": "vacancy", "path": "the easiest"}, "method": {"name": "HSE06 in a supercell, on paths from nudged elastic bands in the learned potential PET-MAD", "program": "The DFT code, with UPET 0.3.1 and ASE 3.30 for the paths", "known_error": "In our tests on 21 barriers of charged defects in insulators, nearly all of them vacancies, HSE06 missed the measured one by 0.16 eV on average and was too low in 17, where r²SCAN missed by 0.13 eV; none of those had a charge of over 2, for which supercells err more."}, "notes": ["The barrier is the least energy, above the lowest form of one isolated vacancy, at which the hops that were found join into an endless path. The energy to make the vacancy, its binding to other defects, and zero-point motion are left out.", "The potential's own values and the size corrections come from structures that the learned potential PET-MAD relaxed and DFT didn't. The potential was trained on r²SCAN, and has no notion of charge.", "Each energy has its own size correction, for the strain between the defect and its periodic copies, which the potential finds in a cell of 288 atoms. By a sum over point charges, the charge's interaction with its copies makes the barrier too high by about 1.8 eV divided by the static permittivity, which wasn't calculated.", "HSE06 samples the supercell's whole zone with one special k-point.", "The search follows a limited number of forms and hops, and can miss a lower path.", "Fixed settings of the search for hops, unless a run says otherwise: BFGS relaxes the defect's forms to 0.015 eV/Å or for 150 steps, whichever comes first. A band starts with 5 to 9 images between its ends, and has springs of 1 eV/Å² and the improved tangent. FIRE moves it to 0.3 eV/Å or for 25 steps, and then, with its top image climbing and looser limits for the others, to 0.04 eV/Å or for 80 steps. A band that passes a resting place is split there. A top image that hasn't settled is then moved on its own, by BFGS. A hop is given up if its ends relax to other places, if over 0.12 eV/Å is left on its top image, or if an atom jumps over 2.2 Å between images. In a larger cell BFGS relaxes each form and saddle to 0.01 eV/Å or for 110 steps, with a saddle kept from moving along its band. Any band still running 120 minutes into the search is stopped, and so is any relaxation at 180 minutes.", "Fixed settings of DFT's correction of a hop: it takes up to 10 quasi-Newton steps, which start from the potential's force constants and move no atom over 0.2 Å. They end once the next is predicted to change the energy by under 0.02 eV, or 0.06 after the last that is allowed, and that change is added. A saddle whose first forces reach 0.15 eV/Å (rms) is also tested by a step off it, if any step is left. HSE06 takes its own such steps after the semilocal functional's, from that one's geometry and force constants wherever it has settled the cell.", "The values leave out spin–orbit coupling.", "The remaining notes are on the crystal's structure and ground state.", "With spin–orbit coupling a gap in r²SCAN is usually too narrow, so it needn't be nearer the real one than the gap without."], "structure": {"origin_choice": 2, "cell": {"a": 5.121, "c": 11.621}, "sites": [["Bi", "4a", 0, 0.25, 0.125], ["V", "4b", 0, 0.25, 0.625], ["O", "16f", 0.1391, 0.0011, 0.7037]], "relaxed_in": "r²SCAN", "starting_structure": "a calculated one from the Materials Project"}, "values": {"barrier_eV": 2.46, "path_crosses_the_crystal": "along a, or along a like direction in a separate row", "hops_calculated_in_DFT": [{"between": "two Bi sites", "length_Å": 3.87, "direction": "along ⟨021⟩", "saddle_above_the_lowest_form_eV": 2.46}, {"between": "two Bi sites", "length_Å": 3.87, "direction": "along ⟨201⟩", "saddle_above_the_lowest_form_eV": 2.48}, {"between": "two Bi sites", "length_Å": 5.12, "direction": "along b", "saddle_above_the_lowest_form_eV": 2.54}, {"between": "two Bi sites", "length_Å": 5.12, "direction": "along a", "saddle_above_the_lowest_form_eV": 2.62}], "neighbours_of_the_moving_ion": {"at_the_limiting_saddle": "4 O at 2.13 to 2.31 Å", "nearest_other_atom_there": "O at 2.96 Å", "nearest_O_there_had_they_not_moved": "1.49 to 2.46 Å", "nearest_O_when_it_is_on_its_lattice_site": "8 at 2.43 to 2.47 Å"}, "size_correction_in_the_barrier_eV": 0.14, "by_the_learned_potential_alone": {"barrier_eV": 2.33, "energies_along_the_limiting_hop_without_size_correction_eV": [0.0, 0.26, 0.69, 1.41, 2.19, 1.28, 0.6, 0.22, 0.01], "limiting_hop_bows_by_Å": 0.2}}, "ground_state": {"method": "r²SCAN", "program": "dft", "energy_above_hull_meV_per_atom": 0, "magnetic_order": "none"}, "notes_on_the_results": {"notes": ["The supercell has 72 atoms and repeats every 10.0 Å, with the crystal's lattice held. The vacancy is made by removing Bi³⁺, against a uniform background charge, so no polaron goes with it. A real vacancy may take a lower charge than that. The lattice is r²SCAN's, and HSE06's own could give another barrier. The potential has no notion of charge, so its own energies may be those of another charge.", "For comparison, r²SCAN by the DFT code puts the limiting saddle 2.63 eV above the same form of the vacancy, with the same correction for the cell's size, where HSE06 has 2.46.", "On the vacancy as r²SCAN had relaxed it, HSE06 found forces of 0.43 eV/Å (rms), and took 1 step, which moved atoms by up to 0.06 Å. On the saddle as r²SCAN had relaxed it, HSE06 found forces of 0.44 eV/Å (rms), and took 1 step, which moved atoms by up to 0.09 Å.", "HSE06's barrier was sought only for the easiest path. In the semilocal functional, the easiest path takes 2.63 eV, and joining hops into one network in all three directions takes 2.67 eV, by a calculation that rests partly on structures which only the potential relaxed.", "In the supercell the potential has 2.19 eV for the saddle that limits its own easiest path, and on the same structures, with no atom moved, a second potential, PET-OMat, has 2.43 eV.", "The remaining notes are on the crystal's structure and ground state.", "The crystal's relaxation began in space group C2/c with 12 atoms in the primitive cell, and ended within 0.03 Å of the higher symmetry of space group I4_1/a.", "Without spin–orbit coupling, a wide gap in r²SCAN of an oxide of Bi is typically within about 10% of the measured edge of absorption."]}, "run_times": {"this_property": ["HSE06 single point, 15 runs: from 9 s (12 atoms, 32 k-points) to 49 s (71 atoms, 1 k-point, charged cell) on 16 vCPUs (AMD EPYC), summing to 10 min.", "r²SCAN single point, 17 runs: from 6 s (12 atoms, 32 k-points) to 23 s (71 atoms, 1 k-point, charged cell) on 4 vCPUs (AMD EPYC), summing to 4.7 min.", "The learned potential PET-MAD, relaxations and nudged elastic bands for a vacancy's hops (71 atoms, at least 4 paths, minima and saddles relaxed again with 287 atoms): 5.2 min on 16 vCPUs (AMD EPYC).", "The learned potential PET-MAD, finite-difference Hessian to precondition DFT's steps, 5 runs (71 atoms): 59 to 67 s each on 4 vCPUs (AMD EPYC), summing to 5.3 min.", "Together these used 4.8 vCPU-hours."]}}